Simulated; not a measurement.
{"material": "R-3m B₁₃C₂(01-12) on Pm-3m Po(110)", "family": "joints between two conductors", "design": {"substrate": "Po", "film": "B13C2", "fit": 1}, "method": "One abrupt interface between two stoichiometric slabs in vacuum, at 0 K, with the film strained to the substrate. Indices are on the axes of each space group's standard setting. Each crystal was relaxed beforehand in r²SCAN+rVV10 in VASP. The learned potential PET-MAD ranked its faces and endings, and with D3 chose the arrangement, and but for magnetic metals and some other magnets set the film's thinning and inner displacements and each slab's far face, which DFT holds as they are. r²SCAN+rVV10 in our DFT code (PAW, 480 eV, dipole correction) relaxed up to 6 Å on each side of the interface, and the same atoms of each slab alone, for up to three pairs of endings. The values are those of the pair with the highest work of separation less the cost of its two cuts, which is the potential's less what the bare slabs gain in DFT.", "check_against_measurements": {"summary": "The works were compared with published values for 30 pairs. The 6 pairs of solid elements, whose values rest on estimated surface energies, were 0.27 J/m² off (root mean square), but the 24 of a metal on a carbide, nitride or boride, mostly measured as liquid drops and then raised by 28% (the median by which the solid metals' calculated surface energies exceed their liquids' measured surface tensions), were 1.3 J/m² too high on average, and their differences hardly beat predicting none (1.15 against 1.26 J/m²). The work functions of 41 faces, nearly all of elements, were 0.31 eV off, and 0.11 eV too low on average. Works between other compounds, and the distance, are unchecked. About a fifth of the library was added after this comparison: most of its magnets, ordered alloys and semimetals, every crystal of over 24 atoms, and those with Pr, Nd or a noble gas.", "properties": {"work of separation": {"bar": "missed, with an error in a change of 1.18 J/m², against a bar of 0.45 and 1.44 for predicting no change", "least_change_taken_as_resolved": "1.45 J/m²"}, "contact potential": {"bar": "missed, with an error in a change of 0.41 eV, against a bar of 0.30 and 0.82 for predicting no change", "least_change_taken_as_resolved": "0.45 eV"}}}, "warnings": ["Nothing tests how far the two crystals would react in time, or whether this interface could be grown. Other faces, endings or oxygen contents can give very different values."], "caution": "Some of these results are doubtful; see the notes after them.", "substrate": {"formula": "Po", "space_group": "Pm-3m", "lattice_lengths_A": [3.315, 3.315, 3.315], "face": "(110)", "cells_in_the_ending": 1, "outer_planes_before_relaxing": "Po, Po at 2.3 Å", "bare_work_function_eV": 4.6}, "film": {"formula": "B13C2", "space_group": "R-3m", "lattice_lengths_A": [5.644, 5.644, 12.078], "face": "(01-12)", "cells_in_the_ending": 1, "outer_planes_before_relaxing": "B₃, C at 0.6 Å, B₂ at 1.0 Å, B₃ at 1.5 Å", "on_the_relaxed_bare_face": "each element's outermost atom lies at a depth of 0.0 Å for B and 0.9 Å for C", "note": "The lattice lengths are the unstrained crystal's, and the bare levels the strained film's.", "bare_work_function_eV": 5.01}, "fit": "3 cells of B₁₃C₂(01-12) on 6 of Po(110), with [2-1-10] along [1-11], in 93.3 Å² and 165 atoms; the film is strained by +4.5% and +1.7% in the plane and −2.6% along its normal", "values": {"work_of_separation_J_per_m2": 1.75, "shortest_distance_across_A": 2.38, "contact_potential_eV": 0.41}, "standard_errors": {}, "definitions": {"work_of_separation_J_per_m2": "The energy to part the interface into two relaxed slabs, with the film still strained.", "shortest_distance_across_A": "The shortest distance between an atom of the substrate and one of the film.", "contact_potential_eV": "The film's work function less the substrate's, on the bare faces that join."}, "search": ["the learned potential PET-MAD, with D3's dispersion, relaxed 30 placings of 3 pairs of endings, and has a work of separation of 1.88 J/m² for this one", "B₁₃C₂ ends, before relaxing and in one cell of its face, in B₃, C at 0.6 Å, B₂ at 1.0 Å, B₃ at 1.5 Å"], "other_endings": ["in the same DFT with B₁₃C₂ ending in B₃, B₃ at 1.2 Å, C at 1.6 Å, B₂ at 2.1 Å, which ranks 0.30 J/m² behind: contact potential +0.57 eV and work of separation 1.70 J/m², with a bare work function of 5.17 eV for B₁₃C₂ and B–Po nearest across (its joined cell's furthest atom, of Po, moved 4.49 Å; less sure, for a rearranged joined cell and a slab that may have changed form)", "in the same DFT with B₁₃C₂ ending in C, B₂ at 0.4 Å, B₃ at 0.9 Å, B₂ at 1.4 Å, which ranks 0.85 J/m² behind: contact potential +1.29 eV and work of separation 1.24 J/m², with a bare work function of 5.89 eV for B₁₃C₂ and B–Po nearest across (its joined cell's furthest atom, of Po, moved 2.13 Å; less sure, for a rearranged joined cell)"], "bonding": "shortest distance across 2.38 Å (C–Po, the film's atom first); contacts within 1.17 times their covalent radii and 0.7 Å of both atoms' shortest: C–Po 3.2 per nm² at 2.38–2.50 Å, B–Po 8.6 per nm² at 2.39–2.59 Å", "structure": {"cell_A": [[3.315, 4.688, 0.0], [-13.26, 9.377, 0.0], [0.0, 0.0, 34.56]], "symbols": "Po Po Po Po Po Po Po Po Po Po Po Po Po Po Po Po Po Po Po Po Po Po Po Po Po Po Po Po Po Po B B B C B B B B B B B C B B B B B B C B B B B B B B C B B B B B B C B B B B B B B C B B B B B B C B B B B B B B C B B B B B B C B B B B B B B C B B B B B B C B B B B B B B C B B B B B B C B B B B B B B C B B B B B B C B B B B B B B C B B B B B B C B B B B B B B C B B B", "substrate_atoms": 30, "positions_from_the_learned_potential_A": [[-9.96, 9.36, 6.52], [-9.96, 11.72, 8.68], [-9.95, 9.38, 11.0], [-10.03, 11.64, 13.55], [-10.4, 8.03, 16.96], [-3.33, 9.36, 6.52], [-6.64, 7.03, 8.68], [-6.63, 4.69, 11.0], [-6.94, 7.02, 13.96], [-6.24, 4.99, 16.85], [-6.65, 9.36, 6.52], [-6.64, 11.72, 8.68], [-6.63, 9.38, 11.0], [-10.02, 7.09, 13.35], [-7.41, 9.39, 15.71], [-3.33, 4.68, 6.52], [-3.33, 7.03, 8.68], [-3.32, 4.69, 11.0], [-3.16, 7.58, 13.65], [-3.18, 5.43, 15.69], [3.3, 4.68, 6.52], [-0.01, 2.34, 8.68], [0.0, 0.0, 11.0], [-0.19, 2.11, 13.42], [2.85, 4.07, 16.0], [-0.02, 4.68, 6.52], [-0.01, 7.03, 8.68], [-0.0, 4.69, 11.0], [-3.2, 2.36, 13.38], [-0.25, 4.57, 15.9], [-9.04, 10.51, 28.04], [-10.64, 10.67, 27.82], [-9.72, 11.98, 27.81], [-10.07, 7.73, 27.38], [-9.85, 9.24, 27.19], [-8.11, 11.7, 27.19], [-11.13, 11.99, 26.76], [-0.17, 0.73, 26.82], [0.7, 3.63, 26.69], [-9.42, 12.61, 26.23], [-11.14, 10.17, 26.23], [-12.52, 9.47, 25.89], [-8.48, 11.23, 25.47], [-9.52, 9.75, 25.47], [-10.31, 11.41, 25.24], [0.04, 0.58, 24.49], [-7.29, 11.67, 24.26], [-9.55, 8.48, 24.26], [-10.98, 11.89, 23.84], [2.48, 4.08, 23.48], [0.86, 1.81, 23.48], [-10.93, 8.33, 23.07], [-10.01, 11.2, 23.01], [-12.41, 9.39, 22.96], [-9.25, 8.95, 22.56], [-7.63, 11.23, 22.56], [-9.04, 10.51, 22.2], [0.52, 1.36, 21.75], [2.78, 4.56, 21.77], [-10.13, 7.79, 21.58], [-9.73, 11.0, 20.81], [-11.55, 11.19, 20.51], [-10.49, 12.65, 20.57], [-10.83, 8.29, 20.2], [-10.59, 9.84, 19.79], [-8.88, 12.22, 19.86], [1.45, 3.14, 19.25], [-9.8, 7.55, 19.53], [-8.87, 10.41, 19.32], [-10.1, 13.1, 18.91], [-11.82, 10.74, 18.76], [0.07, 0.57, 18.53], [-9.14, 11.73, 18.2], [-10.2, 10.3, 18.13], [-10.83, 11.93, 17.8], [-0.2, 4.26, 28.04], [-1.8, 4.42, 27.82], [-0.88, 5.73, 27.81], [-1.23, 1.48, 27.38], [-1.01, 2.99, 27.19], [0.73, 5.45, 27.19], [-2.29, 5.74, 26.76], [-4.59, 3.85, 26.82], [-3.72, 6.75, 26.69], [-0.58, 6.36, 26.23], [-2.3, 3.92, 26.23], [-3.68, 3.22, 25.89], [0.37, 4.97, 25.47], [-0.68, 3.5, 25.47], [-1.47, 5.16, 25.24], [-4.38, 3.7, 24.49], [1.55, 5.42, 24.26], [-0.71, 2.23, 24.26], [-2.14, 5.64, 23.84], [-1.94, 7.2, 23.48], [-3.56, 4.93, 23.48], [-2.09, 2.08, 23.07], [-1.17, 4.95, 23.01], [-3.57, 3.14, 22.96], [-0.41, 2.7, 22.56], [1.21, 4.98, 22.56], [-0.21, 4.27, 22.16], [-3.89, 4.48, 21.76], [-1.63, 7.67, 21.75], [-1.29, 1.52, 21.51], [-0.86, 4.74, 20.74], [-2.69, 4.91, 20.53], [-1.65, 6.4, 20.52], [-1.93, 1.97, 20.05], [-1.75, 3.54, 19.71], [-0.05, 5.99, 19.71], [-3.05, 6.27, 19.34], [-1.0, 1.3, 19.15], [-0.06, 4.19, 19.22], [-1.39, 6.91, 18.79], [-3.07, 4.47, 18.81], [-4.49, 3.77, 18.61], [-0.54, 5.54, 18.08], [-1.46, 4.17, 18.1], [-2.27, 5.7, 17.87], [-4.62, 7.39, 28.04], [-6.22, 7.54, 27.82], [-5.3, 8.85, 27.81], [-5.65, 4.6, 27.38], [-5.43, 6.12, 27.19], [-3.69, 8.57, 27.19], [-6.71, 8.87, 26.76], [-9.01, 6.98, 26.82], [-8.14, 9.88, 26.69], [-5.0, 9.48, 26.23], [-6.72, 7.05, 26.23], [-8.1, 6.34, 25.89], [-4.05, 8.1, 25.47], [-5.1, 6.62, 25.47], [-5.89, 8.28, 25.24], [-8.8, 6.83, 24.49], [-2.87, 8.55, 24.26], [-5.13, 5.35, 24.26], [-6.56, 8.76, 23.84], [-6.36, 10.33, 23.48], [-7.98, 8.06, 23.48], [-6.51, 5.2, 23.07], [-5.59, 8.08, 23.01], [-7.99, 6.27, 22.96], [-4.83, 5.83, 22.56], [-3.21, 8.1, 22.56], [-4.62, 7.39, 22.18], [-8.31, 7.62, 21.77], [-6.06, 10.81, 21.76], [-5.72, 4.65, 21.55], [-5.32, 7.88, 20.8], [-7.13, 8.06, 20.55], [-6.09, 9.53, 20.55], [-6.45, 5.16, 20.18], [-6.21, 6.71, 19.8], [-4.52, 9.1, 19.8], [-7.43, 9.37, 19.32], [-5.46, 4.47, 19.41], [-4.51, 7.3, 19.28], [-5.79, 9.98, 18.83], [-7.46, 7.61, 18.84], [-8.88, 6.88, 18.63], [-4.83, 8.64, 18.12], [-5.88, 7.16, 18.12], [-6.57, 8.76, 17.79]], "relaxed_positions_A": [[-9.96, 9.36, 6.52], [-9.96, 11.72, 8.68], [-9.95, 9.38, 11.0], [-10.05, 11.66, 13.41], [-10.35, 7.81, 17.0], [-3.33, 9.36, 6.52], [-6.64, 7.03, 8.68], [-6.63, 4.69, 11.0], [-6.73, 7.05, 13.67], [-6.1, 4.7, 16.92], [-6.65, 9.36, 6.52], [-6.64, 11.72, 8.68], [-6.63, 9.38, 11.0], [-9.98, 6.98, 13.28], [-7.43, 9.24, 15.63], [-3.33, 4.68, 6.52], [-3.33, 7.03, 8.68], [-3.32, 4.69, 11.0], [-3.45, 7.4, 13.56], [-3.07, 5.21, 15.59], [3.3, 4.68, 6.52], [-0.01, 2.34, 8.68], [0.0, 0.0, 11.0], [0.06, 2.24, 13.34], [2.95, 4.3, 16.22], [-0.02, 4.68, 6.52], [-0.01, 7.03, 8.68], [0.0, 4.69, 11.0], [-3.19, 2.47, 13.24], [0.04, 5.01, 15.72], [-9.07, 10.37, 28.05], [-10.68, 10.53, 27.83], [-9.75, 11.84, 27.82], [-10.11, 7.59, 27.39], [-9.88, 9.1, 27.2], [-8.15, 11.56, 27.2], [-11.17, 11.85, 26.77], [-0.21, 0.59, 26.83], [0.67, 3.49, 26.7], [-9.45, 12.47, 26.24], [-11.18, 10.03, 26.24], [-12.56, 9.33, 25.9], [-8.51, 11.09, 25.47], [-9.56, 9.61, 25.48], [-10.34, 11.27, 25.25], [0.01, 0.44, 24.5], [-7.33, 11.54, 24.27], [-9.59, 8.34, 24.27], [-11.02, 11.75, 23.85], [2.44, 3.94, 23.48], [0.82, 1.67, 23.49], [-10.97, 8.19, 23.08], [-10.05, 11.06, 23.02], [-12.45, 9.25, 22.97], [-9.28, 8.81, 22.57], [-7.66, 11.09, 22.57], [-9.08, 10.37, 22.19], [0.5, 1.22, 21.74], [2.75, 4.4, 21.77], [-10.17, 7.65, 21.58], [-9.75, 10.85, 20.8], [-11.58, 11.03, 20.51], [-10.51, 12.5, 20.58], [-10.84, 8.14, 20.18], [-10.6, 9.68, 19.77], [-8.89, 12.07, 19.84], [1.43, 2.98, 19.25], [-9.71, 7.32, 19.78], [-8.89, 10.26, 19.3], [-10.11, 12.95, 18.93], [-11.83, 10.58, 18.74], [0.05, 0.41, 18.42], [-9.16, 11.59, 18.17], [-10.22, 10.15, 18.09], [-10.86, 11.8, 17.8], [-0.23, 4.12, 28.05], [-1.84, 4.28, 27.83], [-0.91, 5.59, 27.82], [-1.27, 1.34, 27.39], [-1.04, 2.85, 27.2], [0.69, 5.31, 27.2], [-2.33, 5.6, 26.77], [-4.63, 3.71, 26.83], [-3.75, 6.61, 26.7], [-0.61, 6.22, 26.24], [-2.34, 3.78, 26.24], [-3.72, 3.08, 25.9], [0.33, 4.84, 25.47], [-0.72, 3.36, 25.48], [-1.5, 5.02, 25.25], [-4.41, 3.56, 24.5], [1.51, 5.28, 24.27], [-0.75, 2.09, 24.27], [-2.18, 5.5, 23.85], [-1.98, 7.06, 23.48], [-3.6, 4.79, 23.49], [-2.13, 1.94, 23.08], [-1.21, 4.81, 23.02], [-3.61, 3.0, 22.97], [-0.44, 2.56, 22.57], [1.18, 4.84, 22.57], [-0.25, 4.14, 22.16], [-3.92, 4.34, 21.76], [-1.67, 7.51, 21.74], [-1.31, 1.36, 21.53], [-0.89, 4.59, 20.74], [-2.73, 4.76, 20.54], [-1.67, 6.25, 20.5], [-1.95, 1.8, 20.05], [-1.81, 3.38, 19.74], [-0.08, 5.83, 19.68], [-3.07, 6.12, 19.33], [-1.0, 1.13, 19.16], [-0.09, 4.03, 19.19], [-1.43, 6.75, 18.77], [-3.14, 4.33, 18.83], [-4.57, 3.65, 18.59], [-0.56, 5.37, 18.03], [-1.54, 4.05, 18.2], [-2.3, 5.53, 17.84], [-4.65, 7.25, 28.05], [-6.26, 7.4, 27.83], [-5.33, 8.71, 27.82], [-5.69, 4.46, 27.39], [-5.46, 5.98, 27.2], [-3.73, 8.43, 27.2], [-6.75, 8.73, 26.77], [-9.05, 6.84, 26.83], [-8.17, 9.74, 26.7], [-5.03, 9.34, 26.24], [-6.76, 6.91, 26.24], [-8.14, 6.2, 25.9], [-4.09, 7.96, 25.47], [-5.14, 6.48, 25.48], [-5.92, 8.14, 25.25], [-8.83, 6.69, 24.5], [-2.91, 8.41, 24.27], [-5.17, 5.22, 24.27], [-6.6, 8.62, 23.85], [-6.4, 10.19, 23.48], [-8.02, 7.92, 23.49], [-6.55, 5.06, 23.08], [-5.63, 7.94, 23.02], [-8.03, 6.13, 22.97], [-4.86, 5.69, 22.57], [-3.24, 7.96, 22.57], [-4.66, 7.26, 22.18], [-8.34, 7.48, 21.75], [-6.1, 10.65, 21.74], [-5.75, 4.5, 21.56], [-5.35, 7.74, 20.79], [-7.16, 7.92, 20.54], [-6.12, 9.39, 20.54], [-6.49, 5.03, 20.18], [-6.23, 6.57, 19.78], [-4.54, 8.96, 19.79], [-7.43, 9.22, 19.29], [-5.42, 4.25, 19.65], [-4.53, 7.15, 19.28], [-5.78, 9.83, 18.8], [-7.47, 7.46, 18.81], [-8.9, 6.74, 18.64], [-4.82, 8.47, 18.1], [-5.88, 6.99, 18.1], [-6.56, 8.61, 17.76]], "largest_force_eV_per_A": 0.072}, "notes_on_the_results": {"warnings": ["The joined cell has rearranged, moving an atom of Po in Po by 2.1 Å, and another search could end elsewhere."]}, "run_times": ["structure search with the learned potential PET-MAD and D3 (165 atoms): 649 s on 16 vCPUs (AMD EPYC).", "r²SCAN+rVV10 relaxation of a slab in our DFT code, 6 runs (30 to 165 atoms): 212 to 4,096 s each on 16 vCPUs (AMD EPYC).", "r²SCAN+rVV10 single point of a slab in our DFT code, 4 runs (30 to 165 atoms): 109 to 604 s each on 16 vCPUs (AMD EPYC).", "r²SCAN+rVV10 relaxation of a slab in our DFT code, 3 runs (135 atoms): 256 to 301 s each on 16 vCPUs (AMD EPYC).", "r²SCAN+rVV10 single point of a slab in our DFT code, 3 runs (135 atoms): 40 to 54 s each on 16 vCPUs (AMD EPYC)."]}